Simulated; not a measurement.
{"formula": "MgMo2O2(PO4)2", "space_group": "P1", "property": "orbital make-up of the electronic states", "method": {"name": "r²SCAN+U (U = 2.7 eV on Mo), with Löwdin's projections of the states", "program": "our DFT code", "known_error": "In our tests on eleven compounds of Cr to Ni, VASP's U, which acts on other orbitals than our DFT code's, gave the d states 1 to 9 points more of the valence edge, in one made the lowest empty state another band's, and moved the d states' centre up by up to 0.4 eV and the anion's p down by up to 0.6 in the five where those were compared, while another choice of orbitals often changes a share by 10 to 60% of itself."}, "notes": ["Our DFT code projects the states on free atoms' orbitals, made orthogonal by Löwdin's method, and our own script averages over energy, so counts and shares are approximate.", "A shell's centre is the mean energy of the middle 80% of its filled states, over all its element's atoms, and its marks are the means around their 10% and 90% points. Its count includes its share of the bonds, so a formally empty shell has one too.", "What a shell has below the lowest energy that is counted, as in the 2s bands of N, O and F, is left out, so its count can be short.", "Energies are from the valence-band top, and states are counted down to −12 eV. A shell may have gaps between its marks, so its centre is a mean and needn't be a level. Weight in a distant band can pull a mark far out, and the centre too.", "The U lowers the filled states of the shell that it acts on and raises the empty ones, so these figures depend on its size.", "The shares of the highest filled and the lowest empty state are means over any states that are degenerate with them. Those within 0.3 eV can differ, since a flatter band nearby can outweigh that state.", "The rest of the states lies in shells that aren't named, such as most elements' outer s, or in no orbital, as between the atoms. Most metals' empty p shells aren't projected on, so their neighbours' counts and shares take in part of that weight.", "The remaining notes are on the crystal's structure and ground state.", "The gap in r²SCAN+U may be too narrow, but a U on Mo or W can also open a gap in a crystal that is really a metal.", "r²SCAN+U can choose the wrong magnetic order, or give one to a crystal that really has none."], "caution": "The crystal's structure or ground state is in some doubt; see the notes after the results.", "values": {"filled_shells": {"Mo 4d": {"electrons_per_atom": 3.8, "centre_eV": -3.61, "lower_mark_eV": -7.2, "upper_mark_eV": -0.3}, "P 3p": {"electrons_per_atom": 1.0, "centre_eV": -6.58, "lower_mark_eV": -7.6, "upper_mark_eV": -3.6}, "O 2p": {"electrons_per_atom": 5.0, "centre_eV": -4.17, "lower_mark_eV": -7.5, "upper_mark_eV": -1.9}}, "shares_within_0.3_eV_of_the_valence_band_top_percent": {"Mo 4d": 58, "O 2p": 38, "P 3p": 1, "the rest": 3}, "shares_within_0.3_eV_of_the_conduction_band_bottom_percent": {"Mo 4d": 57, "O 2p": 36, "P 3p": 1, "the rest": 6}, "shares_of_the_highest_filled_state_percent": {"Mo 4d": 55, "O 2p": 41, "P 3p": 1, "the rest": 3}, "shares_of_the_lowest_empty_state_percent": {"Mo 4d": 58, "O 2p": 35, "P 3p": 1, "the rest": 7}}, "structure": {"cell": {"a": 5.269, "b": 5.411, "c": 7.33, "alpha": 108.52, "beta": 108.82, "gamma": 93.04}, "sites": [["Mg", "1a", 0, 0, 0], ["Mo", "1a", 0.6827, 0.4416, 0.0723], ["Mo", "1a", 0.6819, 0.9488, 0.5586], ["P", "1a", 0.078, 0.5503, 0.7944], ["P", "1a", 0.3093, 0.3347, 0.3523], ["O", "1a", 0.0191, 0.7889, 0.7213], ["O", "1a", 0.3727, 0.1203, 0.4485], ["O", "1a", 0.3824, 0.5639, 0.8768], ["O", "1a", 0.3886, 0.2548, 0.1557], ["O", "1a", 0.4246, 0.6121, 0.5029], ["O", "1a", 0.6775, 0.0972, 0.833], ["O", "1a", 0.7229, 0.7728, 0.3213], ["O", "1a", 0.9299, 0.2885, 0.626], ["O", "1a", 0.9745, 0.6207, 0.9815], ["O", "1a", 0.9935, 0.2834, 0.2533]], "relaxed_in": "r²SCAN+U (U = 2.7 eV on Mo)", "starting_structure": "a calculated one from the Materials Project"}, "ground_state": {"method": "r²SCAN+U", "program": "our DFT code", "energy_above_hull_meV_per_atom": 106, "magnetic_order": "antiferromagnetic"}, "notes_on_the_results": {"notes": ["The remaining notes are on the crystal's structure and ground state.", "Another structure of this formula, one from the Materials Project in space group P-1, lies 69 meV per atom below the crystal.", "The electrons with a U may settle in several states, and this is the lowest that a search found in this cell."]}, "run_times": {"this_property": ["Our DFT code, r²SCAN+U single point with density of states (30 atoms, 4×4×4 k-mesh, 648-point k-mesh for the density of states, spin-polarised): 7.9 min on 16 vCPUs (Intel Xeon)."]}}